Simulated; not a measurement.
{"formula": "MgTe2O5", "space_group": "Pbcn", "property": "point defect", "of": {"defect": "Nd on Te's site"}, "method": {"name": "r²SCAN supercell at one k-point, searched from several starting structures in PBEsol, corrected for its size, and set against HSE06's band edges, with the 4f electrons of Nd held in the core, as many as Nd³⁺ has", "program": "VASP 6.6.1, with our DFT code for the band edges and the permittivity, and pydefect 0.10.1 for the correction", "known_error": "This sort of defect wasn't checked systematically, but donors' levels deeper than 0.1 eV were 0.4 eV from measured ones on average, and anion vacancies' 0.6 eV; any level at which the 4f shell of Nd gains or loses an electron is missing, and so is any charge that needs one, and localised holes were up to 0.8 eV too deep; formation energies were 0.5 eV off for Schottky and Frenkel pairs, nearly all in halides, and a like calculation of neutral oxygen vacancies was 0.8 eV off."}, "notes": ["Charges from +1 to −1 were calculated, in a supercell of 128 atoms whose images lie 12.9 Å apart. There, at one mean-value k-point, away from Γ, VASP relaxed ten defect structures with PBEsol, and then, with r²SCAN, the best at each charge that the defect held. A relaxation stops, often at its first step in the second functional, once it is predicted to gain under 4 meV more in the first or 8 meV in the second, and that gain is counted. One that runs out of steps may have up to 50 meV left. The size correction (after Kumagai and Oba) uses a static permittivity of 8 to 21 by axis.", "The 4f electrons of Nd are held in the core, so any band edge, level or trapping that they would bring is left out.", "O₂ is taken as no richer than at 1000 K and 1 bar, and all else is at 0 K.", "The remaining notes are on the crystal's structure and ground state.", "The gap in r²SCAN is typically 20 to 30% too narrow, by our tests."], "caution": "Some of these results are doubtful; see the notes after them.", "values": {"host_band_gap_eV": 3.37, "stable_charges": [0, -1], "further_charges_may_be_stable": true, "transition_levels": [{"charges": "0/-1", "above_valence_band_eV": 0.81, "below_conduction_band_eV": 2.56, "kind": "hole localised at the defect"}], "formation_energy_with_fermi_level_at_valence_band_top_eV": {"+1": 3.16, "0": 2.73, "-1": 3.55}, "formation_energy_with_fermi_level_in_mid_gap_eV": 1.86, "growth_for_these_energies": {"favours_the_defect": "most", "chemical_potentials_from_elements_at_0_K_eV": {"Nd": -8.67, "Te": -0.97}, "in_equilibrium_with": ["the phases into which the crystal would decompose, in its place", "O₂ gas at 1000 K and 1 bar", "solid TeO₂ from the Materials Project", "solid Nd₂Te₄O₁₁ from the Materials Project"]}, "unpaired_electrons_outside_4f_shells": {"0": 1, "-1": 0}, "capture_of_a_carrier": {"charge_before": 0, "captures": "electron", "zero_phonon_line_eV": 2.56, "relaxation_energy_eV": 1.33, "mean_phonon_energy_meV": 41, "huang_rhys_factor": 32.3, "classical_barrier_to_nonradiative_capture_eV": 0.29, "emission_peak_if_radiative_eV": 1.23, "emission_width_at_300_K_eV": 0.68}}, "structure": {"cell": {"a": 7.291, "b": 10.697, "c": 5.988}, "sites": [["Mg", "4c", 0, 0.0574, 0.25], ["Te", "8d", 0.1347, 0.3455, 0.009], ["O", "4c", 0, 0.4372, 0.25], ["O", "8d", 0.1485, 0.066, 0.5504], ["O", "8d", 0.1897, 0.2051, 0.1832]], "relaxed_in": "r²SCAN", "starting_structure": "a measured one from the Crystallography Open Database"}, "ground_state": {"method": "r²SCAN", "program": "our DFT code", "energy_above_hull_meV_per_atom": 10, "magnetic_order": "none"}, "notes_on_the_results": {"notes": ["Aligned by the mean electrostatic potential, HSE06's valence-band top lies 0.41 eV below r²SCAN's, and its conduction-band bottom 0.24 eV above r²SCAN's, whose gap is 2.72 eV with the supercell's settings. These values leave out spin–orbit coupling, which narrows the ground state's gap by 0.05 eV. Unless it is said below, a deep level stays put while those edges move, so its depth changes by that edge's shift.", "At the level (0/−1) the hole is localised on a single O (one with 2 Mg and 1 Nd neighbours). Its energy is taken from the orbital that it empties, in the distorted cell with that orbital filled, since r²SCAN would spread it out, and moves with the valence-band top from r²SCAN to HSE06. It isn't known whether the defect can turn positive, since no starting structure put a second hole into the first one's distortion.", "At a charge of −1, it has 4 O at 2.10 to 2.40 Å, where Te had 4 O at 1.86 to 2.40 Å. At a charge of 0 the defect has the localised hole. 87% of its orbital is on one O. The O's 2 bonds to Mg, of 1.97 Å, lengthen by 0.08 Å, and its bond to Nd, of 2.10 Å, lengthens by 0.30 Å.", "At a charge of +1 it or the atoms near it can rearrange, but the best such structure that was found misses being stable by 0.43 eV where it comes nearest: it has 7 O at 2.29 to 2.71 Å, where Te had 4 O at 1.86 to 2.40 Å, and lies 0.6 Å off the site, and one O atom has moved 1.5 Å off its site, and two O have formed a bond of 1.49 Å.", "These energies put the crystal 11 meV per atom above its competing phases of other formulas, which is within the functional's error, so it is taken as level with them, which narrows the chemical potentials' range or fixes them.", "At a charge of 0 the defect can capture an electron from the conduction-band bottom, which frees 2.56 eV. The atoms then move, by 5.7 amu^½ Å in mass-weighted distance, and give 1.33 eV to phonons, so the emission peaks at 1.23 eV. Of that relaxation, 0.28 eV is the correction for the cell's size, mostly for the ions' polarisation beyond it. The motion and its forces are only those within the cell. By the forces that set off that motion, the phonons' mean energy is 41 meV, and so the Huang–Rhys factor is 32. That makes the band 0.55 eV wide at half its height in the cold, and 0.68 eV at 300 K. The two states' parabolas cross 0.29 eV up, which is the classical barrier to capture without light. Any error in HSE06's gap passes into these energies. Stiff modes rule the phonons' mean energy, so the Huang–Rhys factor is a lower bound. This isn't the light of a transition within Nd's own d or f shells, which wasn't calculated. The electron is taken from its band's edge, though by this method it first traps itself in this crystal, by 0.65 eV, which would lower the zero-phonon line by as much. In our tests in GaN, this method's emission peaks were 0.15 to 0.9 eV too low.", "Only the nearest neighbours are listed, so longer bonds may be left out. HSE06 often makes so wide a gap too narrow, by a few tenths of an eV or, in the widest, by over 2 eV, so levels may lie further from one edge or both than is given, and one just inside the true gap may be missed. The edges' error also passes into the formation energies of charged states, and of those with a shallow or localised carrier."]}, "run_times": {"this_property": ["Our DFT code, r²SCAN single point (32 atoms, 24 k-points): 17 s on 4 vCPUs (AMD EPYC).", "Our DFT code, HSE06 single point with band energies (32 atoms, 24 k-points, bands at 1 k-point): 3.0 min on 16 vCPUs (AMD EPYC).", "Our DFT code, r²SCAN single point with band energies (32 atoms, 54 k-points, bands at 4 k-points): 11 s on 16 vCPUs (AMD EPYC).", "Our DFT code, r²SCAN DFPT Γ-point phonons, permittivity and Born charges with their ground state (32 atoms, 36 k-points, further k-points of its own for the field's response): 3.0 min on 16 vCPUs (Intel Xeon).", "pydefect, finite-size charge corrections, 15 runs: 2 to 7 s each on 4 vCPUs (AMD EPYC), summing to 43 s.", "Its runs, timed or not, include those on the perfect crystal, and any on an element, but not those behind its hull of competing phases."]}}